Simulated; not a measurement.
{"formula": "Rb2MgZnF6", "space_group": "P4/mmm", "property": "electric field gradients and quadrupole couplings", "method": {"name": "r²SCAN", "program": "dft", "known_error": "In our tests on 74 crystals, 83 quadrupole couplings of various elements lay typically 10% from the measured ones, and within 25% four times in five, though small ones can be far off."}, "notes": ["The gradients are for atoms at rest. Vzz is the tensor's principal value of largest size. A coupling is the size of eQVzz/h, for the isotope's tabulated quadrupole moment Q (Stone, IAEA, INDC(NDS)-0833, 2021). A site's number counts its element's sites in the structure's order.", "The remaining notes are on the crystal's structure and ground state.", "The gap of a halide in r²SCAN is typically 25 to 35% too narrow, by our tests."], "caution": "Some of these results are doubtful; see the notes after them.", "values": {"sites": {"Rb": {"Vzz_1e21_V_per_m2": 0.193, "asymmetry": 0.87, "isotope": "87Rb", "quadrupole_coupling_size_MHz": 0.623, "highest_NQR_line_MHz": 0.349}, "Mg": {"Vzz_1e21_V_per_m2": 0.131, "asymmetry": 0.0, "isotope": "25Mg", "quadrupole_coupling_size_MHz": 0.629, "highest_NQR_line_MHz": 0.189}, "Zn": {"Vzz_1e21_V_per_m2": -0.31, "asymmetry": 0.0, "Vzz_axis": "along c (towards a neighbouring F)", "isotope": "67Zn", "quadrupole_coupling_size_MHz": 0.924, "highest_NQR_line_MHz": 0.277}, "F1": {"Vzz_1e21_V_per_m2": 5.52, "asymmetry": 0.0}, "F2": {"Vzz_1e21_V_per_m2": 10.3, "asymmetry": 0.0}, "F3": {"Vzz_1e21_V_per_m2": 7.74, "asymmetry": 0.0}}}, "structure": {"cell": {"a": 5.776, "c": 4.083}, "sites": [["Rb", "2e", 0, 0.5, 0.5], ["Mg", "1a", 0, 0, 0], ["Zn", "1c", 0.5, 0.5, 0], ["F", "1b", 0, 0, 0.5], ["F", "1d", 0.5, 0.5, 0.5], ["F", "4j", 0.2472, 0.2472, 0]], "relaxed_in": "r²SCAN", "starting_structure": "a calculated one, made by putting other elements into a structure from the Materials Project or the Crystallography Open Database and relaxing it with the learned potential PET-OMat"}, "ground_state": {"method": "r²SCAN", "program": "dft", "energy_above_hull_meV_per_atom": 1, "magnetic_order": "none"}, "notes_on_the_results": {"notes": ["Where the asymmetry is near 1, Vzz's sign and axis say little."]}, "run_times": {"this_property": ["r²SCAN single point with electric field gradients (10 atoms, 300 k-points): 8 s on 4 vCPUs (Intel Xeon)."]}}